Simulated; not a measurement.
{"formula": "Zn3Fe8GaO16", "space_group": "Pm", "property": "band gap", "method": {"name": "HSE06, without phonons or spin–orbit coupling", "program": "dft", "known_error": "In our tests on 44 magnetic insulators of 3d metals, HSE06 missed the measured gap, mostly an edge of absorption, by 0.7 eV on average, and was usually too wide."}, "notes": ["Those differ slightly, which adds to the error of any difference between the runs, and can by itself fail a check.", "Whether the gap is direct is left open, since the calculated cell is nearly 2 copies of a smaller one, whose bands it folds together.", "HSE06 can hold up moments and open a false gap in a compound that is really a metal, as many with one d electron or a mixed valence are.", "The remaining notes are on the crystal's structure and ground state.", "r²SCAN+U can choose the wrong magnetic order, or give one to a crystal that really has none.", "With a U, an order of the d orbitals can distort a crystal far more than it really does."], "structure": {"cell": {"a": 5.955, "b": 5.998, "c": 8.425, "beta": 90.21}, "sites": [["Zn", "1a", 0, 0, 0], ["Zn", "1a", 0.4977, 0, 0.2443], ["Zn", "1b", 0.5027, 0.5, 0.4988], ["Fe", "1a", 0.2481, 0, 0.6207], ["Fe", "1a", 0.7437, 0, 0.6229], ["Fe", "1b", 0.2484, 0.5, 0.1243], ["Fe", "1b", 0.7488, 0.5, 0.1239], ["Fe", "2c", 0.4961, 0.2459, 0.8681], ["Fe", "2c", 0.9999, 0.2495, 0.3734], ["Ga", "1b", 0.9927, 0.5, 0.7452], ["O", "1a", 0.2254, 0, 0.3779], ["O", "1a", 0.269, 0, 0.8673], ["O", "1a", 0.729, 0, 0.8647], ["O", "1a", 0.7693, 0, 0.3834], ["O", "1b", 0.2308, 0.5, 0.3627], ["O", "1b", 0.2541, 0.5, 0.8748], ["O", "1b", 0.7383, 0.5, 0.8786], ["O", "1b", 0.7687, 0.5, 0.3598], ["O", "2c", 0.4978, 0.2729, 0.1078], ["O", "2c", 0.5082, 0.238, 0.6347], ["O", "2c", 0.9877, 0.2476, 0.6166], ["O", "2c", 0.9986, 0.2709, 0.1321]], "relaxed_in": "r²SCAN+U (U = 2.5 eV on Fe)", "starting_structure": "a guess, made by putting other elements into another crystal's structure, and relaxing or resizing it with learned potentials"}, "values": {"band_gap_eV": 0.52, "gap_type": null, "least_direct_gap_eV": null, "sizes_of_the_largest_moments_within_atomic_spheres_μB": {"Fe": 4.04, "O": 0.3}}, "ground_state": {"method": "r²SCAN+U", "program": "dft", "energy_above_hull_meV_per_atom": 16, "band_gap_eV": 0.26, "magnetic_order": "ferrimagnetic"}, "notes_on_the_results": {"notes": ["The remaining notes are on the crystal's structure and ground state.", "The crystal's relaxation began in space group P-4m2 with 28 atoms in the primitive cell, and didn't keep that symmetry.", "Against the structure on which the magnetic orders were first compared, the lowest one's relaxation shifts atoms by up to 0.07 Å."]}, "run_times": {"this_property": ["HSE06 single point with band energies, 2 runs (28 atoms, 24 k-points, bands at 5 k-points, spin-polarised): 2.5 to 3.2 min each on 16 vCPUs (AMD EPYC).", "PBEsol+U single point, 2 runs (28 atoms, 8 k-points, spin-polarised): 16 to 18 s each on 4 vCPUs (AMD EPYC).", "PBEsol+U search for the lowest filling of the orbitals (28 atoms, 8 k-points, spin-polarised, light settings): 82 s on 4 vCPUs (AMD EPYC).", "HSE06 single point with band energies (28 atoms, 24 k-points, bands at 5 k-points, spin-polarised): 15 min on 16 vCPUs (AMD EPYC).", "Together these used 5.7 vCPU-hours."]}}